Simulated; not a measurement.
{"formula": "In1.792Ga0.208O3", "space_group": "R-3c", "property": "random alloy", "of": {"alloy": "(In1-xGax)2O3", "x": 0.104}, "method": {"name": "r²SCAN on a special quasirandom cell of 120 atoms, at 0 K and without the entropy of mixing; the gap is HSE06's without spin–orbit coupling, self-consistent on one k-point, plus what a dense mesh adds in the end members, and with degenerate band edges averaged", "program": "The DFT code, and icet 4.0 for the arrangement", "known_error": "In our tests on 31 oxides and halides of Zn, Cd, Ga, In, Ge, Sn or Sb, HSE06's gap was nearly always narrower than the measured one, by 0.55 eV on average; in 15 alloys, mostly of tetrahedral semiconductors, its bowing was 0.2 eV off on average."}, "notes": ["In our tests two codes' mixing energies differed by up to 1.3 meV per atom, which here would be 0.03 eV in the interaction parameter.", "The distances are means over each shared site's 6 nearest atoms.", "The formation energy is relative to tetragonal In, α-Ga and O₂ molecules.", "Coordinates of k are in the reciprocal axes of the conventional cell."], "values": {"band_gap_eV": 2.78, "band_gap_with_spin_orbit_eV": 2.78, "gap_type": "indirect", "valence_top_at": "near k = (0.17, 0.17, 0)", "conduction_bottom_at": "Γ", "least_direct_gap_eV": 2.89, "bowing_at_this_x_eV": 1.65, "end_members_gaps_in_this_structure_eV": {"In2O3": 2.74, "Ga2O3": 4.62}, "mixing_energy_meV_per_atom": 15.9, "interaction_parameter_eV_per_shared_site": 0.426, "formation_energy_eV_per_atom": -1.839, "density_g_per_cm3": 7.17, "volume_Å3_per_atom": 12.42, "volume_above_vegards_law_percent": 0.2, "mean_nearest_neighbour_distances_Å": {"In–O": 2.19, "Ga–O": 2.06}}, "structure": {"cell": {"a": 5.456, "c": 14.452}, "sites": [[{"In": 0.896, "Ga": 0.104}, "12c", 0, 0, 0.1427], ["O", "18e", 0.2975, 0, 0.25]], "relaxed_in": "r²SCAN", "starting_structure": "one between the relaxed In2O3 and Ga2O3, both begun in the structure of In2O3, which is a measured one from the Crystallography Open Database"}, "ground_state": {"method": "r²SCAN", "program": "dft", "energy_above_hull_meV_per_atom": 37}, "notes_on_the_results": {"notes": ["Among measured and predicted phases the hull is of In2O3 (Ia-3) and InGaO3 (P6_3/mmc), and lies 21 meV per atom below the end members in this structure, from which the mixing energy is taken.", "The structure is the supercell's average, in In2O3's symmetry, and the atoms lie up to 0.26 Å from its sites. A learned potential took the relaxation's first steps, and DFT finished it."]}, "run_times": {"this_property": ["r²SCAN single point, 2 runs (10 atoms): 4 s (7×7×7 k-mesh) and 5 s (4×4×4 k-mesh, spin-polarised) on 4 vCPUs (AMD EPYC).", "r²SCAN relaxation (10 atoms, 4×4×4 k-mesh, 4 steps): 4 s on 4 vCPUs (AMD EPYC).", "r²SCAN single point with band energies, 3 runs (10 atoms, 4×4×4 k-mesh): from 4 s (bands at 21 k-points) to 7 s (bands at 19 k-points) on 4 vCPUs (AMD EPYC), summing to 16 s.", "The learned potential PET-MAD, first guess at the structure, which DFT may not use (10 atoms): 11 s on 4 vCPUs (Intel Xeon).", "r²SCAN single point, 4 runs (10 atoms): from 8 s (98 k-points, spin-polarised) to 10 s (96 k-points) on 4 vCPUs (Intel Xeon), summing to 34 s.", "r²SCAN relaxation (10 atoms, 98 k-points, 5 steps): 8 s on 4 vCPUs (Intel Xeon).", "r²SCAN relaxation (120 atoms, 2×2×2 k-mesh, 5 steps): 2.0 min on 16 vCPUs (Intel Xeon).", "r²SCAN single point with band energies, 4 runs (10 atoms): from 5 s (12 k-points, bands at 4 k-points) to 9 s (98 k-points, bands at 91 k-points) on 4 vCPUs (Intel Xeon), summing to 27 s.", "r²SCAN single point with band energies (120 atoms, 1 k-point, bands at 13 k-points): 2.0 min on 16 vCPUs (Intel Xeon).", "The learned potential PET-MAD, relaxations of the shaken end members, with the choice of their supercell (120 atoms): 34 s on 4 vCPUs (Intel Xeon).", "HSE06 single point with band energies, 4 runs (10 atoms, bands at 4 k-points): from 18 s (4×4×4 k-mesh) to 25 s (12 k-points) on 16 vCPUs (Intel Xeon), summing to 85 s.", "icet and the learned potential PET-MAD, search for a special quasirandom structure, and its relaxation to start DFT from (120 atoms): 51 s on 4 vCPUs (Intel Xeon).", "r²SCAN+SOC single point with band energies, 2 runs (10 atoms, 12 k-points, bands at 4 k-points): 9 to 12 s each on 4 vCPUs (Intel Xeon).", "HSE06 single point with unfolded bands (120 atoms, 1 k-point, bands at 4 k-points): 68 min on 16 vCPUs (Intel Xeon).", "Together these used 20 vCPU-hours.", "Its runs, timed or not, include those on its pure end members."]}}